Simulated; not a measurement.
{"formula": "Sr2CrPt4Ga3", "space_group": "P-4m2", "property": "magnetic ground state among collinear orders", "method": {"name": "r²SCAN", "program": "dft", "known_error": "On metals of V to Ni other than oxides and halides in our tests, it told rightly whether a magnet has a net moment or is an antiferromagnet in 82 of 96, made strong magnets' net moments 14% too large on average, and gave moments to 13 of 22 that have no magnetic order. Its competing phases and elements may have used any of our builds. Put on one zero, their energies agreed within 0.13 meV per atom in nine of ten, but about one magnetic run in fifty ended in another state."}, "notes": ["The moments are spins alone, and a site's is that within a sphere whose radius is about 0.4 of its atom's shortest bond.", "The values with spin–orbit coupling rest on a further run, with no atom moved and the spins started along c. All the others leave it out.", "r²SCAN puts the magnetic metals Cr, Fe and Co too low in energy beside many of their compounds, so one that has been made can seem unstable, most of all where that element is among its competing phases.", "Plain r²SCAN's moments in the antiferromagnetic metals that we tested were about right where the measured ones are large, but 1 to 2 μB too high where those are about 2 μB or less. Plain r²SCAN also gives moments, small or large, to many metals that have no magnetic order."], "caution": "Some of these results are doubtful; see the notes after them.", "structure": {"cell": {"a": 4.238, "c": 10.896}, "sites": [["Sr", "2g", 0, 0.5, 0.2509], ["Cr", "1a", 0, 0, 0], ["Pt", "1c", 0.5, 0.5, 0.5], ["Pt", "1d", 0, 0, 0.5], ["Pt", "2g", 0, 0.5, 0.8621], ["Ga", "1b", 0.5, 0.5, 0], ["Ga", "2g", 0, 0.5, 0.6295]], "relaxed_in": "r²SCAN", "starting_structure": "a calculated one from the Alexandria database"}, "values": {"magnetic_order": "antiferromagnetic", "kind_of_order_is_decided_in_this_method": true, "net_moment_μB_per_formula_unit": 0.0, "site_moments_μB": {"Cr": [3.43, -3.43]}, "with_spin_orbit": {"sizes_of_spin_moments_μB": {"Cr": 3.4}}, "without_it_on_the_same_k_points": {"sizes_of_spin_moments_μB": {"Cr": 3.42}}, "list_of_orders": [{"order": "the ground state's order (spins opposed in all of the Cr–Cr pairs at 4.21 Å and none at 11.07 Å)", "energy_meV_per_magnetic_atom": -119}, {"order": "spins opposed in half of the Cr–Cr pairs at 4.21 Å and none at 11.07 Å", "energy_meV_per_magnetic_atom": -94}, {"order": "spins opposed in all of the Cr–Cr pairs at 4.21 Å and all at 11.07 Å", "energy_meV_per_magnetic_atom": -71}, {"order": "spins opposed in half of the Cr–Cr pairs at 4.21 Å and all at 11.07 Å", "energy_meV_per_magnetic_atom": -70}, {"order": "parallel spins", "energy_meV_per_magnetic_atom": 0}]}, "ground_state": {"method": "r²SCAN", "program": "dft", "energy_above_hull_meV_per_atom": 26}, "notes_on_the_results": {"notes": ["By their coarse meshes of k-points, the list's energies can be several meV off.", "Spins are opposed in all of the Cr–Cr pairs at 4.24 Å and in none at 5.99 Å. The spins form alternating (110) layers, 3.0 Å apart.", "This is the lowest state found from six collinear starts. The list's distances and energies, per Cr, are from rougher runs with fewer k-points, on the structure relaxed from parallel spins. With the two compared states relaxed and with the full k-points, this state lies 125 meV per Cr below parallel spins. The list leaves out further states, from −37 up."]}}